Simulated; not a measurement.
{"formula": "K2PbO2", "space_group": "P-1", "property": "effective masses", "method": {"name": "r²SCAN without spin–orbit coupling or phonons, as the bare bands' conductivity masses, averaged over each edge's carriers at 300 K", "program": "The DFT code and BoltzTraP2 26.3.1", "known_error": "We have no test on bands as narrow as its holes', whose masses depend strongly on the functional, and whose real carriers often hop as small polarons, while in our tests the electrons' masses of 12 semiconductors were 8% off HSE06's."}, "notes": ["A carrier's mass is the harmonic mean over directions.", "The distance to the next band is the least at one k-point, among the states within 0.1 eV of the edge.", "Coordinates of k are in the reciprocal axes of the conventional cell.", "The remaining notes are on the crystal's structure and ground state.", "The gap in r²SCAN is typically 20 to 30% too narrow, by our tests."], "structure": {"cell": {"a": 7.316, "b": 7.525, "c": 9.96, "alpha": 84.86, "beta": 70.05, "gamma": 61.23}, "sites": [["K", "2i", 0.0669, 0.452, 0.1681], ["K", "2i", 0.0793, 0.9269, 0.1736], ["K", "2i", 0.2342, 0.2736, 0.4949], ["K", "2i", 0.3956, 0.568, 0.8617], ["Pb", "2i", 0.2975, 0.7163, 0.475], ["Pb", "2i", 0.3992, 0.0598, 0.8668], ["O", "2i", 0.0568, 0.2176, 0.9857], ["O", "2i", 0.191, 0.5984, 0.3489], ["O", "2i", 0.3369, 0.4801, 0.6306], ["O", "2i", 0.4983, 0.7992, 0.0072]], "relaxed_in": "r²SCAN", "starting_structure": "a calculated one from the Materials Project"}, "values": {"electron_mass_mₑ": 0.86, "electron_masses_by_direction_mₑ": {"at 7° from [01−1]": 0.52, "at 28° from the normal to the bc plane": 1.1, "at 9° from [111]": 1.5}, "electron_density_of_states_mass_mₑ": 0.92, "effective_density_of_conduction_states_at_300_K_per_cm3": 2.2e+19, "conduction_bottom_at": "zone-boundary point k = (0.5, 0.5, 0.5)", "distance_to_the_next_conduction_band_eV": 0.55, "hole_mass_mₑ": 3.8, "hole_masses_by_direction_mₑ": {"at 10° from [1−10]": 2.0, "at 8° from [011]": 4.6, "at 21° from [11−1]": 12}, "hole_density_of_states_mass_mₑ": 5.0, "effective_density_of_valence_states_at_300_K_per_cm3": 2.8e+20, "valence_top_at": "zone-boundary point k = (0.5, 0.5, 0.5)", "distance_to_the_next_valence_band_eV": 0.02}, "ground_state": {"method": "r²SCAN", "program": "dft", "energy_above_hull_meV_per_atom": 0, "magnetic_order": "none"}, "run_times": {"this_property": ["r²SCAN single point with band energies, 5 runs (20 atoms, 24 k-points): from 15 s (bands at 62 k-points) to 43 s (bands at 320 k-points) on 16 vCPUs (AMD EPYC), summing to 2.5 min.", "BoltzTraP2, band interpolation and Boltzmann transport (20 atoms, 4 bands, 591 irreducible k-points): 6 s on 4 vCPUs (AMD EPYC).", "Together these used 40 vCPU-minutes."]}}